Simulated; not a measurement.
{"formula": "Cs2NaCmAt6", "space_group": "Fm-3m", "property": "electric field gradients and quadrupole couplings", "method": {"name": "r²SCAN+rVV10", "program": "dft", "known_error": "In our tests on 74 crystals, none a known magnet or with a U, 83 quadrupole couplings lay typically 10% from the measured ones, but small ones can be far off, and in four salts with nearly degenerate d orbitals Fe's Mössbauer splittings were mostly 1.6 to 3 times too large."}, "notes": ["The gradients are for atoms at rest. Vzz is the tensor's principal value of largest size.", "Spin–orbit coupling is left out, which can move the gradients at and beside Cm and At. In our tests it moved some heavy elements' by next to nothing, and Bi's in Bi₂Se₃ by over half.", "We haven't compared a gradient at At with measurement, so the known error doesn't cover it.", "The gradients are those of the magnetic state, whose order, uneven filling of the orbitals or slight distortion can give a site a gradient or an asymmetry that the structure's symmetry forbids. Where it makes a site's atoms differ, the largest is given.", "The remaining notes are on the crystal's structure and ground state.", "Nearly all the compounds of At and Cm from which the hull is built are copies of like elements' compounds, so a missing competing phase is likelier than usual.", "Spin–orbit coupling, left out unless a result names it, is strong in At. In our r²SCAN tests it raised four astatides' formation energies by 0.2 eV per At atom, lowered KAtF₄'s by as much, and narrowed the astatides' gaps by up to 0.9 eV.", "The gap in r²SCAN+rVV10 is typically 20 to 30% too narrow, by our tests.", "With spin–orbit coupling a gap in r²SCAN+rVV10 is usually too narrow, so it needn't be nearer the real one than the gap without.", "r²SCAN+rVV10 can choose the wrong magnetic order, or give one to a crystal that really has none."], "caution": "The crystal's structure or ground state is in some doubt; see the notes after the results.", "structure": {"cell": {"a": 12.525}, "sites": [["Cs", "8c", 0.25, 0.25, 0.25], ["Na", "4a", 0, 0, 0], ["Cm", "4b", 0.5, 0.5, 0.5], ["At", "24e", 0.2501, 0, 0]], "relaxed_in": "r²SCAN+rVV10", "starting_structure": "a guess, made by putting other elements into another crystal's structure, with its cell estimated from like compounds, by learned potentials and a fit to DFT's volumes"}, "values": {"sites": {"Cs": {"Vzz_1e21_V_per_m2": 0.0}, "Na": {"Vzz_1e21_V_per_m2": 0.0}, "Cm": {"Vzz_1e21_V_per_m2": null}, "At": {"Vzz_1e21_V_per_m2": 25.7, "asymmetry": 0.0, "Vzz_axis": "along ⟨100⟩ (along its bonds to Cm and Na)"}}}, "ground_state": {"method": "r²SCAN+rVV10", "program": "dft", "energy_above_hull_meV_per_atom": 26, "magnetic_order": "antiferromagnetic", "kind_of_order_is_decided_in_this_method": false}, "notes_on_the_results": {"notes": ["In 10²¹ V/m², Vzz comes out as −0.01 (asymmetry 0.00) at Cm. That isn't given as a value, since the f shell may be partly filled, and this calculation can't be relied on for which of its orbitals are filled.", "Among the atoms of At, Vzz lies along 3 different directions.", "By Löwdin's projections, At's p orbital along the axis of Vzz holds 1.73 electrons, and the two across it 1.83 each on average. These counts move charge from anions to cations, so they compare only between sites with like neighbours, and to about 0.03 electron. In our tests an imbalance of under 0.2 electron followed the gradient poorly.", "The remaining notes are on the crystal's structure and ground state.", "The magnetic order is undecided, since the lowest states are too close to rank with confidence. The spins lie 8.9 Å or more apart and hardly couple, so they would be paramagnetic at all but the lowest temperatures.", "The ground state's band edges weren't searched for again with spin–orbit coupling, so its gap with that may be too wide."]}, "run_times": {"this_property": ["r²SCAN+rVV10 single point with electric field gradients (20 atoms, 54 k-points, spin-polarised): 3.5 min on 16 vCPUs (Intel Xeon).", "r²SCAN+rVV10 single point (20 atoms, 54 k-points, spin-polarised): 2.8 min on 16 vCPUs (Intel Xeon).", "Together these used 1.7 vCPU-hours."]}}